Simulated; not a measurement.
{"formula": "Zr2MnPd9", "space_group": "P4/mmm", "property": "magnetic moments under pressure", "method": {"name": "r²SCAN, from cells of slightly less and more volume with the shape and atoms relaxed, at 0 K", "program": "dft", "known_error": "In our tests of r²SCAN on three strongly magnetic metals, the net moment's fall with pressure was within 12% of the measured one in two of them, but three times too small in YFe₂, and in 29 crystals whose d ln m/d ln V was 1 or more, another meta-GGA found no magnetic order in half, and typically differed by a factor of two in the rest."}, "notes": ["The remaining notes are on the crystal's structure and ground state.", "r²SCAN can give a metal moments that are too large, or that the real one lacks, and can choose the wrong order."], "values": {"log_moment_slope_with_log_volume": 0.19, "hydrostatic_bulk_modulus_GPa": 174}, "structure": {"cell": {"a": 3.976, "c": 11.883}, "sites": [["Zr", "2g", 0, 0, 0.3268], ["Mn", "1a", 0, 0, 0], ["Pd", "1c", 0.5, 0.5, 0], ["Pd", "2e", 0, 0.5, 0.5], ["Pd", "2h", 0.5, 0.5, 0.3332], ["Pd", "4i", 0, 0.5, 0.1649]], "relaxed_in": "r²SCAN", "starting_structure": "a calculated one from the Alexandria database"}, "ground_state": {"method": "r²SCAN", "program": "dft", "energy_above_hull_meV_per_atom": 0, "magnetic_order": "ferromagnetic"}, "notes_on_the_results": {"notes": ["With 2% less and more volume (steps of 0.02 in ln V), and the shape and atoms relaxed, in the same magnetic order, the pressure changes by +3.66 and −3.30 GPa, which is a bulk modulus of 174 GPa. Each 1% of volume changes a by 0.33% and c by 0.35%.", "The integral of the spin density's size, which is 0.42 μB per atom, changes by −0.38% when squeezed and by +0.39% when stretched, so d ln m/d ln V is 0.19. The net moment changes by −0.013 and +0.015 μB per formula unit."]}, "run_times": {"this_property": ["r²SCAN relaxation in a fixed cell, 5 runs (12 atoms, 486 k-points, spin-polarised): from 17 s to 61 s (both of those: 4 steps) on 16 vCPUs, summing to 3.1 min."]}}